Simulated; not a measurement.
{"property": "XPS core-level shifts at a defect", "host": "α-Al₂O₃", "formula": "Al2O3", "space_group": "R-3c", "defect": "N on a site of O next to an interstitial H", "symbol": "N_O–H_i(0)", "charge": 0, "series": ["Core-level shifts of N in α-Al₂O₃", "Core-level shifts of the host's atoms around a guest on a site of O next to an interstitial H in α-Al₂O₃"], "method": "Every value is calculated by DFT, and not measured, in the plane-wave PAW program VASP 6.6.1. The cell has 190 sites, on a lattice from r²SCAN in our DFT code, with one mean-value k-point, a cutoff of 410 eV and the PAW files Al_GW, H, N and O. The start is the lowest state of this charge in an earlier search of many sites, shapes and spins, in r²SCAN and HSE06. Its relaxation is in the meta-GGA r²SCAN, as a closed shell. That state's bonds, charges and core levels are used to choose at most three atoms, within 5.5 Å of the defect. On that structure, r²SCAN, the screened hybrid HSE06 and the GGA PBEsol give each one's binding energy as the difference of two total energies (ΔSCF), without and with a whole core hole. Its electron leaves the cell, the valence electrons relax, and the atoms and the other core electrons are held. The hole has no spin, and there is no spin–orbit coupling. Such an energy holds a constant of the PAW file, so only its shift is given, from a reference in the same supercell. Our own code aligns each cell with the perfect one by its far atoms' core levels, and takes out the potential of a charged defect's images, as Kumagai and Oba's point charges (Phys. Rev. B 89, 195205) in the crystal's calculated static permittivity. Bader charges are from critic2, with the smooth valence density summed in the whole density's basins, so they can differ from all-electron ones. The warm-ups start from neutral atoms' density, which in a charged cell draws a harmless warning from VASP's mixer (BRMIX).", "definitions": "A positive shift is to a higher binding energy. It's that between two peaks of one sample, with one Fermi level, in the limit of few defects. A defect that moves the Fermi level also moves all the peaks together, which isn't counted. A charged defect's own potential is counted, with no screening by free carriers or by a nearby defect of the other sign. The initial-state part is from the Kohn–Sham core level in the ground state, and the screening part is the rest, which is negative where the electrons screen the hole better than at the reference. The final state is the one that an SCF with a closed shell reached, and there are no satellites, widths or intensities. Few atoms lie beside a dilute defect, so a shift doesn't show that its peak could be seen. A small v is a vacancy.", "lab_check": "This method missed its lab check, whose mark was a mean miss of 25%. On 36 shifts of a host's atom with one or two known bonds changed, r²SCAN's mean miss was 0.63 eV, or 56% of the measured shifts' mean size (59% in HSE06 and 52% in PBEsol). Of the 34 that were measured at 0.3 eV or more, it gave 33 the right sign and 1 almost no shift, but it gave the smaller shift of Si–H in silicon the wrong sign. All are lines of O, C, Si, Ge or As, so no metal's line was checked, and none was measured at a lone defect in a bulk crystal. They are of the same bond at a surface, at an interface or in a film, where its strain, screening and charge differ. Our shift was too large in 13 of the 14 where our defect was charged (mostly O–H), and too small in 15 of the 22 where it was neutral. On 6 shifts between two forms of a guest, mostly in heavily doped or implanted samples, r²SCAN's mean miss was 2.55 eV (89%), with every sign right. Most of that miss is from two shifts in SiO₂ between forms of opposite charge, which it made about 2.5 times too large.", "known_error": "In our tests in r²SCAN, a cell about twice as large moved 35 shifts at 16 charged defects by a mean 0.02 eV (1.5% of their mean size) and at most 0.08, and 12 shifts at 6 neutral ones by a mean 0.04 eV (6%) and at most 0.15, at a deep defect in silicon. A cutoff of 600 eV with harder PAW files for the light elements moved 20 shifts by a mean 0.01 eV (0.7%). Like atoms' core levels in the perfect cells differ by up to 0.04 eV, and mostly by under 0.01, so a shift of under 0.1 eV means little. Searching 61 defects again, with three times the random moves, found a lower state at 7 of their 183 stable charges (4%).", "notes": ["H has no core level.", "In our tests on a few gas molecules, the frozen core of this PAW file for Al put two Al 2p shifts a mean 0.15 eV (12%) off all-electron ΔSCF's in PySCF."], "lines": [{"line": "N 1s", "atom": "N1", "which": "the defect's own N", "neighbours_in_r²SCAN": "1 H at 1.02 Å and 4 Al at 1.88 to 2.03 Å", "Bader_charge_in_r²SCAN_e": -2.02, "against": "the line of N_O(-1) in the same crystal", "shift_eV": {"r²SCAN": 2.74, "HSE06": 2.7, "PBEsol": 2.55}, "agreement_between_methods": "The three methods agree on the sign. They span 0.19 eV, or 7% of their mean size.", "parts_in_r²SCAN_eV": {"initial_state": 2.48, "screening": 0.26}, "alignment_and_images_included_in_r²SCAN_eV": 0.36, "reference_sites_in_r²SCAN": [{"neighbours": "4 Al at 1.82 to 1.89 Å", "Bader_charge_e": -2.32}]}, {"line": "Al 2p", "atom": "Al4", "which": "the Al whose bonds the defect changes most, or one of several such, which is on or near a site of its own, 1.9 Å from the nearest part of the defect", "neighbours_in_r²SCAN": "5 O at 1.85 to 2.02 Å and 1 N at 1.88 Å", "Bader_charge_in_r²SCAN_e": 2.5, "against": "the line of Al in the perfect crystal", "shift_eV": {"r²SCAN": -0.4, "HSE06": -0.4, "PBEsol": -0.38}, "agreement_between_methods": "The three methods agree on the sign. They span 0.02 eV, or 5% of their mean size.", "parts_in_r²SCAN_eV": {"initial_state": -0.33, "screening": -0.07}, "alignment_and_images_included_in_r²SCAN_eV": 0.01, "reference_sites_in_r²SCAN": [{"neighbours": "6 O at 1.86 to 1.97 Å", "Bader_charge_e": 2.51}]}, {"line": "O 1s", "atom": "O15", "which": "of the O at and around the defect, the one with the largest initial-state shift, which is on or near a site of its own, 2.7 Å from the nearest part of the defect", "neighbours_in_r²SCAN": "4 Al at 1.84 to 2.02 Å", "Bader_charge_in_r²SCAN_e": -1.68, "against": "the line of O in the perfect crystal", "shift_eV": {"r²SCAN": -0.13, "HSE06": -0.13, "PBEsol": -0.13}, "agreement_between_methods": "The three methods agree on the sign. They span 0.00 eV, or 0% of their mean size.", "parts_in_r²SCAN_eV": {"initial_state": -0.1, "screening": -0.03}, "alignment_and_images_included_in_r²SCAN_eV": 0.01, "reference_sites_in_r²SCAN": [{"neighbours": "4 Al at 1.86 to 1.97 Å", "Bader_charge_e": -1.67}]}], "structure_in_r²SCAN": {"shape": "One N lies on a 4-fold site of O, with 1 H at 1.02 Å and 4 Al at 1.88 to 2.03 Å. One H lies between the sites, with 1 N at 1.02 Å, 2 O at 1.86 to 2.21 Å and 2 Al at 1.97 to 1.99 Å. Those two atoms are 1.02 Å apart.", "largest_force_eV_per_Å": 0.02, "triplet_above_the_closed_shell_at_this_structure_and_k_point_eV": 7.41, "nearest_and_most_shifted_atoms": {"columns": "atom, x, y and z (Å from the defect's middle), Bader charge (e), and initial-state shift (eV; Al 2p, N 1s and O 1s) from its own site in the perfect crystal, or for one of the defect's own atoms from its reference", "rows": ["N1 0.263 -0.253 0.359 -2.02 +2.48", "H2 -0.263 0.254 -0.358 +0.41 –", "O3 -1.371 -0.214 -1.782 -1.67 +0.10", "Al4 1.965 -0.195 -0.448 +2.50 -0.33", "Al5 -0.456 1.225 1.339 +2.50 -0.21", "Al6 -0.433 -1.646 -0.943 +2.50 -0.03", "Al7 -0.487 -1.539 1.697 +2.51 -0.09", "O8 1.202 1.074 -1.795 -1.67 -0.03", "O9 -2.108 1.285 0.414 -1.67 -0.01", "Al10 -0.454 1.178 -2.644 +2.51 +0.03", "O11 0.467 2.568 0.418 -1.67 -0.05", "O12 -1.941 -1.593 0.389 -1.68 -0.06", "O13 0.266 -2.864 0.385 -1.68 -0.04", "Al14 -2.842 -0.208 -0.439 +2.51 +0.04", "O15 1.204 -1.482 -1.801 -1.68 -0.10", "O16 -1.200 -0.074 2.604 -1.68 -0.06", "O17 -1.199 2.451 2.588 -1.67 +0.09"]}, "references": {"N_O(-1)": "One N lies on a 4-fold site of O, with 4 Al at 1.82 to 1.89 Å."}, "primitive_cell_Å": ["-4.7596 0.0000 0.0000", "2.3798 -4.1219 0.0000", "-2.3798 1.3740 4.3321"], "supercell_matrix": [[-2, -3, -1], [0, 2, -1], [3, 0, -1]], "nearest_image_Å": 12.7}, "run_times": ["r²SCAN relaxation in VASP, with core levels and a triplet's single point, 2 runs (190 to 191 atoms): 438 to 639 s each on 16 vCPUs (AMD EPYC).", "r²SCAN relaxation of the perfect cell in VASP, with core levels and Bader charges (190 atoms): 284 s on 16 vCPUs (AMD EPYC).", "r²SCAN single point in VASP, and its Bader charges in critic2, 3 runs (190 to 191 atoms): 146 to 226 s each on 16 vCPUs (AMD EPYC, Intel Xeon).", "r²SCAN single points without a core hole and with each, in VASP, from a semilocal warm-up, 4 runs (190 to 191 atoms): 305 to 1,192 s each on 16 vCPUs (AMD EPYC).", "HSE06 single point without a core hole, in VASP, from a semilocal warm-up, 3 runs (190 to 191 atoms): 892 to 1,156 s each on 16 vCPUs (AMD EPYC, Intel Xeon).", "HSE06 single point with a core hole, in VASP, from a semilocal warm-up, 6 runs (190 to 191 atoms): 844 to 1,275 s each on 16 vCPUs (AMD EPYC, Intel Xeon).", "PBEsol single points without a core hole and with each, in VASP, from a semilocal warm-up, 4 runs (190 to 191 atoms): 177 to 463 s each on 16 vCPUs (AMD EPYC).", "PBEsol single point without a core hole, in VASP, from a semilocal warm-up (190 atoms): 63 s on 16 vCPUs (Intel Xeon)."]}